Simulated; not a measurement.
{"formula": "MgFeCrO4", "space_group": "P4_122", "property": "lattice thermal conductivity", "of": {"temperature_K": 300}, "method": {"name": "the phonons' Boltzmann equation with three-phonon, four-phonon and isotope scattering but none by spins, and wave-like tunnelling between branches, on forces from r²SCAN+U", "program": "The DFT code, phono3py 4.13 and FourPhonon 1.3, with our own scripts for the force constants", "known_error": "In our test of r²SCAN near 300 K on 44 crystals that are bonded in three dimensions, it lay typically 13% above single crystals' measured values and 50% above polycrystals', and one in ten was off by a factor of 2. None of those was a metal or a magnet, or held hydrogen."}, "notes": ["The conductivity is a mean over directions, for the perfect lattice as it is at 0 K, whether or not that survives to this temperature.", "The force constants were fitted to the forces in 50 randomly displaced supercells, with Born charges found by perturbation theory with PBEsol+U, on the crystal as relaxed in that, with a U of 2.8 eV on Cr and 3.5 eV on Fe.", "The forces are those of the ferrimagnetic state that was calculated, at 0 K. Heat that the spins carry is left out, and so is their scattering of phonons. That scattering would lower the lattice's part, above all where the spins are disordered. In our test at 300 K, MnF₂, MnO and MnTe, and NiO and Fe₂O₃ with a U, came out at 0.7 to 1.4 times their measured conductivities, but Cr₂O₃ at 3.4 times.", "The strongest bonds set the cubic forces' share, which says little of a loosely held atom.", "The carriers' medians are weighted by the heat that each mode carries, and that of the free path needn't be the product of the other two. These medians follow whichever modes still carry the heat, so more scattering can raise them.", "Branches are counted from the lowest at each wavevector.", "The phonons' mesh has 245 wavevectors, and a listed mode's share of the heat is that of all its equivalent wavevectors together. The modes nearest Γ also stand for the longer waves that the mesh misses, so their shares, and those of the lowest frequencies, depend on the mesh.", "Tunnelling between branches is in the conductivity, and is left out of the shares of the heat and of the medians.", "The crystal is taken as perfectly ordered, and any mixing of its elements on one kind of site, as in a solid solution, would usually lower the conductivity, and greatly if their masses differ widely.", "An element's sites are numbered in the order in which the structure lists them.", "The heat capacity and the diffusivity too are the vibrations' alone.", "Wavevectors q are in the reciprocal axes of the conventional cell.", "The remaining notes are on the crystal's structure and ground state.", "In our tests on oxides, the gap in r²SCAN with a U missed measured ones by 0.5 eV on average, and was about as often too wide as too narrow.", "r²SCAN+U can choose the wrong magnetic order, or give one to a crystal that really has none."], "values": {"conductivity_W_per_m_K": 28, "conductivity_by_axis_W_per_m_K": {"a": 27, "b": 27, "c": 29}, "isotopically_pure_conductivity_W_per_m_K": 28, "conductivity_in_100_nm_grains_W_per_m_K": 10, "conductivity_by_axis_within_one_100_nm_grain_W_per_m_K": {"a": 9.9, "b": 9.9, "c": 11}, "frequency_below_which_heat_is_carried_in_100_nm_grains_cm-1": {"50%": 104, "90%": 220}, "percent_of_heat_by_the_lowest_three_branches_in_100_nm_grains": 69, "lattice_thermal_diffusivity_mm2_per_s": 9.6, "isochoric_heat_capacity_MJ_per_m3_K": 2.88, "heat_carriers": {"median_free_path_nm": 200, "median_speed_km_per_s": 4.4, "median_lifetime_ps": 37, "percent_of_heat_capacity_that_carries_half_the_heat": 0.48}, "frequency_below_which_heat_is_carried_cm-1": {"50%": 75, "90%": 136}, "percent_of_heat_by_frequency_cm-1": {"0 to 40": 17, "40 to 60": 16, "60 to 80": 20, "80 to 100": 17, "100 to 120": 14, "120 to 140": 7, "140 to 160": 3, "160 to 180": 1, "180 to 200": 1, "over 200": 4}, "percent_of_heat_by_branch": {"1": 24, "2": 38, "3": 24, "4": 4, "5": 4, "6": 0, "7 to 84": 6}, "modes_that_carry_the_most_heat": [{"branch": 2, "at": "q = (1/7, 0, 0)", "equivalent_wavevectors": 4, "frequency_cm-1": 37, "speed_km_per_s": 4.6, "lifetime_ps": 220, "percent_of_heat": 7.3}, {"branch": 3, "at": "q = (1/7, 0, 1/5)", "equivalent_wavevectors": 8, "frequency_cm-1": 93, "speed_km_per_s": 7.9, "lifetime_ps": 37, "percent_of_heat": 6.1}, {"branch": 3, "at": "q = (1/7, 0, 0)", "equivalent_wavevectors": 4, "frequency_cm-1": 65, "speed_km_per_s": 7.9, "lifetime_ps": 63, "percent_of_heat": 6.0}, {"branch": 2, "at": "q = (1/7, 1/7, 1/5)", "equivalent_wavevectors": 8, "frequency_cm-1": 64, "speed_km_per_s": 4.5, "lifetime_ps": 79, "percent_of_heat": 3.8}, {"branch": 2, "at": "q = (0, 0, 1/5)", "equivalent_wavevectors": 2, "frequency_cm-1": 37, "speed_km_per_s": 4.6, "lifetime_ps": 230, "percent_of_heat": 3.7}, {"branch": 1, "at": "q = (0, 0, 1/5)", "equivalent_wavevectors": 2, "frequency_cm-1": 37, "speed_km_per_s": 4.6, "lifetime_ps": 220, "percent_of_heat": 3.5}, {"branch": 2, "at": "q = (1/7, 0, 1/5)", "equivalent_wavevectors": 8, "frequency_cm-1": 45, "speed_km_per_s": 4.1, "lifetime_ps": 80, "percent_of_heat": 3.5}, {"branch": 1, "at": "q = (1/7, 1/7, 0)", "equivalent_wavevectors": 4, "frequency_cm-1": 52, "speed_km_per_s": 4.4, "lifetime_ps": 110, "percent_of_heat": 3.0}], "heat_capacity_weighted_anharmonic_linewidth_percent_of_frequency": 0.97, "cubic_forces_at_classical_thermal_displacements_percent_of_harmonic": 15, "four_phonon_percent_of_heat_carrying_phonons_scattering": 3, "tunnelling_percent_of_conductivity": 2}, "structure": {"cell": {"a": 5.94, "c": 8.41}, "sites": [["Mg", "4c", 0.2519, 0.2519, 0.375], ["Fe", "4a", 0, 0.2524, 0], ["Cr", "4b", 0.5, 0.2497, 0], ["O", "8d", 0.0214, 0.2536, 0.7584], ["O", "8d", 0.2544, 0.4797, 0.9869]], "relaxed_in": "r²SCAN+U (U = 2.5 eV on Fe and 1 eV on Cr)", "starting_structure": "a calculated one from the Open Quantum Materials Database"}, "ground_state": {"method": "r²SCAN+U", "program": "dft", "energy_above_hull_meV_per_atom": 18, "magnetic_order": "ferrimagnetic"}, "notes_on_the_results": {"notes": ["The conductivity would be 3% higher without four-phonon scattering, and unchanged in the relaxation-time approximation.", "Our own correction for the longest sound waves, which phono3py's mesh samples poorly, gives 19% of the conductivity.", "The grains' walls are taken to scatter every phonon. The conductivity in grains includes 0.55 W/(m K) of tunnelling, which was calculated again with the walls' scattering added to the modes' widths. The values by axis within one grain include tunnelling.", "By the fitted force constants, the lowest optical mode at Γ is 137 cm⁻¹, moving the atoms mostly perpendicular to c, with 55% of its kinetic energy on Fe, 22% on O (12% on O2) and 21% on Cr; and the lowest mode of the waves that double the cell, at Z, is 88 cm⁻¹, moving the atoms mostly perpendicular to c, with 33% of its kinetic energy on Fe, 30% on O (16% on O2 and 15% on O1), 24% on Cr and 12% on Mg. A mode can be low because its atoms are heavy, so these shares needn't show which atom is held most loosely.", "A separate calculation of its harmonic spectrum, by frozen waves, found no imaginary mode at its own wavevectors."]}, "run_times": {"this_property": ["Drawing of randomly displaced supercells: 2 s on 4 vCPUs (AMD EPYC).", "r²SCAN+U single point, 54 runs (spin-polarised): from 39 s (84 atoms, 2×2×2 k-mesh) to 3.6 min (140 atoms, 12 k-points) on 16 vCPUs, summing to 80 min.", "PBEsol+U single point, 2 runs (28 atoms, spin-polarised): 32 s (36 k-points) and 84 s (150 k-points) on 4 vCPUs (Intel Xeon).", "PBEsol+U relaxation (28 atoms, 36 k-points, spin-polarised, 5 steps): 23 s on 16 vCPUs (Intel Xeon).", "PBEsol+U single point with band energies, 3 runs (28 atoms, 150 k-points, spin-polarised): from 31 s (bands at 19 k-points) to 70 s (bands at 66 k-points) on 16 vCPUs (Intel Xeon), summing to 2.3 min.", "PBEsol+U DFPT permittivity and Born charges with their ground state (28 atoms, 64 k-points, further k-points of its own for the field's response, spin-polarised): 56 s on 16 vCPUs (Intel Xeon).", "phono3py and FourPhonon, phonon Boltzmann transport with three-phonon scattering and randomly sampled four-phonon processes, after a fit of force constants to given forces (28 atoms, 245 three-phonon q-points): 5.4 min on 16 vCPUs (AMD EPYC).", "Together these used 24 vCPU-hours."]}}